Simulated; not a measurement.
{"formula": "Sb4Te2S", "space_group": "R-3m", "property": "optical response and colour of a metal", "method": {"name": "r²SCAN+rVV10", "program": "dft", "known_error": "In our tests on 21 metals, its reflectance near 633 nm missed the measured one by 4 percentage points in the median, but by 19 to 28 in copper, TiN and AuAl₂, and in an earlier test by 38 in VN."}, "notes": ["The spectrum is that of independent particles, without local fields or spin–orbit coupling. The free electrons' damping isn't calculated, but taken as 0.1 eV. The transitions between bands are smeared by 0.1 eV, and their lifetimes, which would smooth peaks and dips, are left out.", "A reflectance is a flat surface's at normal incidence, and the colour is that of its mirror reflection in daylight. They and ε are means over polarisations. The film is free-standing and has that mean ε, and the sunlight is AM1.5G. The sphere is far smaller than the wavelength, and a value for a range is a mean over photon energy.", "Local fields would change ε most for light polarised perpendicular to its layers.", "The remaining notes are on the crystal's structure and ground state.", "The ground state's two gaps alone don't show whether spin–orbit coupling has inverted the bands."], "caution": "Some of these results are doubtful; see the notes after them.", "values": {"unscreened_plasma_energy_of_free_electrons_eV": null, "polarisation_of_plasmon_and_onset": "none, as they are those of the mean ε", "lowest_plasmon_eV": null, "interband_onset_eV": null, "reflectance_percent": {"450 nm": 65, "550 nm": 63, "633 nm": 59, "650 nm": 59}, "permittivity_at_633_nm": {"ε1": 20, "ε2": 36}, "interband_ε2": {"0.5 eV": 20, "0.75 eV": 21, "1 eV": 17, "1.25 eV": 20, "1.5 eV": 23, "2 eV": 36, "3 eV": 24, "5 eV": 4.4}, "colour_CIELAB": {"L*": 83, "a*": -2, "b*": -3, "C*": 4}, "sunlight_absorbed_by_an_opaque_piece_percent": 42, "daylight_through_a_10_nm_film_percent": 9, "width_of_hyperbolic_range_eV": 0.0, "absorption_of_a_small_sphere_in_water_um2_per_um3": {"400 to 700 nm": 7.3, "700 to 1350 nm": 2.0}, "mean_interband_ε2_from_800_to_2500_nm": 20}, "structure": {"cell": {"a": 4.193, "c": 41.945}, "sites": [["Sb", "6c", 0, 0, 0.1479], ["Sb", "6c", 0, 0, 0.2944], ["Te", "6c", 0, 0, 0.4135], ["S", "3a", 0, 0, 0]], "relaxed_in": "r²SCAN+rVV10", "starting_structure": "a calculated one, made by putting other elements into a structure from the Materials Project or the Crystallography Open Database and relaxing it with the learned potential PET-OMat"}, "ground_state": {"method": "r²SCAN+rVV10", "program": "dft", "energy_above_hull_meV_per_atom": 15, "magnetic_order": "none"}, "notes_on_the_results": {"notes": ["In this method it is a semimetal, whose few free carriers depend on how the Fermi level is smeared. Their plasma energy comes out about 0.3 eV (0.3 across c and 0.2 along c), which is too rough to count as a value, and the plasmon gets none either.", "Up to 8 eV, the mean ε₂ of the transitions between bands has a local peak of 45 at 2.3 eV. It is already over 1 at 0.3 eV, the lowest energy that is looked at, so no onset is given.", "At 633 nm, depending on the polarisation, it reflects 61% across c and 56% along c, a contrast of 5 points.", "The absorption of a small sphere of it in water has no strong, clear peak between 0.5 and 5 eV, but rises to 109 μm² per μm³ by 5 eV. The sphere's plasmon needs ε₁ near −3.5 and a small ε₂.", "From 6.79 eV to 7.53 eV, ε₁ is negative for one polarisation and positive for another, and that is the widest of several such stretches. But to count as hyperbolic it has to be larger in size than ε₂ in both, and no such range is 0.05 eV wide. Within that stretch it comes nearest at 7.03 eV, where ε is −0.59 + 3.2i across c and 0.59 + 3.1i along c.", "The remaining notes are on the crystal's structure and ground state.", "The ground state's bands, in r²SCAN+rVV10, touch or overlap only slightly, and that functional can close a real gap."]}, "run_times": {"this_property": ["r²SCAN+rVV10 single point with independent-particle optics (7 atoms, 169 k-points, 58 empty bands): 10 min on 4 vCPUs (AMD EPYC)."]}}